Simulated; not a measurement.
{"formula": "NbRuSb", "space_group": "F-43m", "property": "point defect", "of": {"defect": "Te on Sb's site"}, "method": {"name": "HSE06 supercell at one k-point, with the atoms held where r²SCAN left them after a search in PBEsol, and corrected for its size", "program": "VASP 6.6.1, with our DFT code for the band gap and the permittivities, and pydefect 0.10.1 for the correction", "known_error": "Twenty donors' levels were 0.13 eV from measured ones on average, but the eight deeper than 0.1 eV were 0.3 off and the worst 1.2."}, "notes": ["Charges from +1 to −1 were calculated, in a supercell of 48 atoms whose images lie 10.7 Å apart. There, at one mean-value k-point, away from Γ, VASP relaxed eight defect structures with PBEsol, and then, with r²SCAN, the best at each charge that the defect held. A relaxation stops, often at its first step in the second functional, once it is predicted to gain under 4 meV more in the first or 8 meV in the second, and that gain is counted. One that runs out of steps may have up to 50 meV left. The size correction (after Kumagai and Oba) uses a static permittivity of 35.", "Only the nearest neighbours are listed, so longer bonds may be left out.", "A shallow level's depth isn't the hybrid's own, since the model takes its mass and permittivity from the study in r²SCAN."], "caution": "Some of these results are doubtful; see the notes after them.", "structure": {"cell": {"a": 6.162}, "sites": [["Nb", "4a", 0, 0, 0], ["Ru", "4c", 0.25, 0.25, 0.25], ["Sb", "4b", 0.5, 0.5, 0.5]], "relaxed_in": "r²SCAN", "starting_structure": "a calculated one from the Materials Project"}, "values": {"host_band_gap_eV": 1.02, "stable_charges": [1, 0], "further_charges_may_be_stable": true, "transition_levels": [{"charges": "+1/0", "above_valence_band_eV": 1.02, "below_conduction_band_eV": 0.0, "kind": "shallow donor"}]}, "ground_state": {"method": "r²SCAN", "program": "our DFT code", "energy_above_hull_meV_per_atom": 0, "magnetic_order": "none"}, "notes_on_the_results": {"notes": ["VASP then ran HSE06 on two of the defect's structures and on the perfect cell, with the atoms held. Those are the states that were stable in r²SCAN or might become so, and the hybrid hasn't tested any other charge. The valence-band top is the perfect cell's highest level, moved by r²SCAN's step from its k-point to the true top, and the gap of 1.0 eV is HSE06's by our DFT code. These values leave out spin–orbit coupling, which narrows the ground state's gap by 0.02 eV.", "As the Fermi level rises through the gap, the defect's charge goes from +1 to 0. (+1/0) is shallow: no deeper state of its electron was found, and a hydrogen-like model with a calculated band mass of 0.31 free-electron masses binds it by under 0.01 eV. No negative state was found to be stable in the gap.", "Counting from the valence-band top, the study from r²SCAN's energies, in the same gap, has (+1/0) shallow, under 0.01 eV from the conduction-band bottom by a hydrogen-like model.", "At a charge of +1, it has 4 Ru at 2.64 Å and 6 Nb at 3.10 Å, where Sb had 4 Ru at 2.67 Å and 6 Nb at 3.08 Å.", "In HSE06 some of the charge is in a band at a charge of 0, so that state is left out.", "This method can miss carriers that trap themselves on low-spin Co in its oxides, so it may miss one on Ru here, and a shallow level may in truth be deep. At a charge of −1 the extra electrons spread widely from each of the search's usual starting structures that settled in PBEsol, whose conduction band lies too low. So four distorted starting structures were relaxed again at a k-point where that band lies 0.77 eV higher. None gave a settled structure with those electrons localised in the gap. A DX centre isn't ruled out.", "These further numbers aren't settled. A state at a charge of 0 isn't counted, since some of the charge is in a band. If it is counted, then by HSE06's own states, at +1 and 0, (+1/0) lies 0.25 eV inside the conduction band. The energy of so spread an electron depends on the cell. At its one k-point, the perfect crystal's lowest empty level lies 0.47 eV above the conduction-band bottom, and the electron gains up to 0.14 eV by exchange with itself.", "The remaining notes are on the crystal's structure and ground state.", "Without spin–orbit coupling, a narrow gap in r²SCAN of a compound of Sb, Te, Hg or Tl can be too wide as well as too narrow."]}, "run_times": {"this_property": ["Our DFT code, r²SCAN single point (3 atoms, 6×6×6 k-mesh): 6 s on 4 vCPUs (AMD EPYC).", "Our DFT code, HSE06 single point with band energies (3 atoms, 6×6×6 k-mesh, bands at 3 k-points): 20 s on 16 vCPUs (AMD EPYC).", "Our DFT code, r²SCAN single point with band energies (3 atoms, 7×7×7 k-mesh, bands at 4 k-points): 5 s on 4 vCPUs (AMD EPYC).", "Our DFT code, r²SCAN DFPT Γ-point phonons, permittivity and Born charges with their ground state (3 atoms, 6×6×6 k-mesh, further k-points of its own for the field's response): 14 s on 4 vCPUs (AMD EPYC).", "pydefect, finite-size charge corrections, 8 runs: 2 to 3 s each on 4 vCPUs (Intel Xeon), summing to 18 s.", "Its runs, timed or not, include those on the perfect crystal, and the semilocal search for the defect's structures."]}}